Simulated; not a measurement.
{"formula": "NaY(PO4)F", "space_group": "C2/m", "property": "relaxed structure and formation energy", "method": {"name": "r²SCAN", "program": "dft", "known_error": "On oxides and halides in our tests, it missed measured formation enthalpies by 0.07 eV per atom and volumes by 1% on average. Its competing phases and elements may have used any of our builds. Put on one zero, their energies agreed within 0.13 meV per atom in nine of ten, but about one magnetic run in fifty ended in another state."}, "notes": ["A learned potential took the relaxation's first steps, and DFT finished it. No distortion of lower symmetry was looked for, except any that an order of spins or orbitals brings, so the crystal may be unstable against one.", "The hull is built from a list of measured and predicted phases of these elements, in the same method. Most of those were relaxed by a learned potential and then loosely by DFT, which in a few left the potential's cell as it was.", "In our tests the cohesive energies of 22 transition metals missed by 0.4 eV per atom on average, and a compound carries its elements' errors in proportion.", "A label such as O1 counts that element's sites, in the structure's order.", "Our list of phases has no other structure of this formula, so none was compared.", "The gap in r²SCAN is typically 20 to 30% too narrow, by our tests."], "structure": {"cell": {"a": 8.916, "b": 6.936, "c": 6.472, "beta": 105.99}, "sites": [["Na", "4g", 0, 0.205, 0], ["Y", "4i", 0.2172, 0, 0.6175], ["P", "4i", 0.346, 0, 0.2233], ["O", "4i", 0.2411, 0, 0.992], ["O", "4i", 0.4821, 0, 0.7744], ["O", "8j", 0.1938, 0.3243, 0.6544], ["F", "4i", 0.0192, 0, 0.3096]], "relaxed_in": "r²SCAN", "before_relaxation": {"source": "a calculated one from the Materials Project", "space_group": "C2/m", "cell": {"a": 9.031, "b": 7.01, "c": 6.546, "beta": 106}, "sites": [["Na", "4g", 0, 0.2069, 0], ["Y", "4i", 0.2177, 0, 0.6172], ["P", "4i", 0.3456, 0, 0.2235], ["O", "4i", 0.2429, 0, 0.9919], ["O", "4i", 0.4828, 0, 0.772], ["O", "8j", 0.1954, 0.3248, 0.6552], ["F", "4i", 0.018, 0, 0.3102]]}}, "values": {"formation_energy_eV_per_atom": -3.211, "energy_above_hull_meV_per_atom": 2, "cohesive_energy_eV_per_atom": 5.81, "band_gap_eV": 6.43, "gap_is_direct": false, "least_direct_gap_eV": 6.52, "density_g_per_cm3": 3.9, "volume_Å3_per_atom": 12.02, "magnetic_order": "none", "dimensions_of_bonding": 3, "is_polar": false, "nearest_neighbours_Å": {"P–O": 1.53, "Y–F": 2.27, "Na–F": 2.42}, "neighbours": {"Na": "2 F at 2.42 Å, 8 O (4 at 2.49 to 2.59 and 4 at 3.02 to 3.07 Å) and 1 Na at 2.84 Å [2 more O at 3.29 Å]", "Y": "2 F at 2.27 and 2.28 Å and 6 O at 2.28 to 2.45 Å", "P": "4 O (2 at 1.53 and 2 at 1.55 Å)", "O1": "1 P at 1.53 Å, 1 Y at 2.37 Å and 4 Na (2 at 2.59 and 2 at 3.07 Å)", "O2": "1 P at 1.53 Å, 1 Y at 2.30 Å and 2 Na at 2.49 Å", "O3": "1 P at 1.55 Å, 2 Y at 2.28 and 2.45 Å and 1 Na at 3.02 Å", "F": "2 Y at 2.27 and 2.28 Å and 2 Na at 2.42 Å"}, "shortest_distances_of_other_pairs_Å": {"Na–P": 3.04, "Na–Y": 3.64, "Y–Y": 3.75}, "lowest_mixture_of_other_formulas": [{"formula": "YPO4", "space_group": "I4_1/amd", "share_of_atoms": 0.75, "formation_energy_eV_per_atom": -3.301, "structure_is_from": "the Materials Project"}, {"formula": "NaF", "space_group": "Fm-3m", "share_of_atoms": 0.25, "formation_energy_eV_per_atom": -2.951, "structure_is_from": "the Materials Project"}], "energy_above_that_mixture_meV_per_atom": 2}, "notes_on_the_results": {"notes": ["Through its 8 O and 2 F, Na shares faces with 2 Na and 2 Y, edges with 2 Na, 4 Y and 4 P, and corners with 4 Na. Through its 6 O and 2 F, Y shares faces with 2 Na, edges with 4 Na, 3 Y and 1 P, and corners with 4 P. Through its 4 O, P shares edges with 4 Na and 1 Y, and corners with 4 Y.", "The formation energy is relative to bcc Na, hcp Y (ferromagnetic in r²SCAN, unlike the real metal; the moments lower that metal by about 40 meV per Y atom), black P (measured enthalpies usually start from red P or else from white P, which lies higher), O₂ molecules and F₂ molecules.", "The relaxed crystal is itself among the listed phases, one from the Materials Project, and the Materials Project or the COD lists a sample in its space group.", "No moments survive from a start with parallel spins.", "The band gap is indirect, from a point near k = (0.41, 0, 0.35) to Γ. The least direct gap lies at Γ. Here k is in the reciprocal axes of the conventional cell."]}, "run_times": {"relaxation_and_ground_state": ["r²SCAN single point (16 atoms, 48 k-points, spin-polarised): 11 s on 4 vCPUs (AMD EPYC).", "r²SCAN single point (16 atoms, 243 k-points): 8 s on 16 vCPUs (AMD EPYC).", "r²SCAN relaxation (16 atoms, 48 k-points, 5 steps): 7 s on 16 vCPUs (AMD EPYC).", "r²SCAN single point with band energies (16 atoms, 48 k-points, bands at 105 k-points): 8 s on 16 vCPUs (AMD EPYC).", "r²SCAN single point with band energies, 2 runs (16 atoms, 48 k-points): 10 s (bands at 15 k-points) and 12 s (bands at 16 k-points) on 4 vCPUs (AMD EPYC).", "Together these used 8.3 vCPU-minutes."]}}